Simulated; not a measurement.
{"formula": "Sr2Rh3PdSb4", "space_group": "P-4m2", "property": "relaxed structure and formation energy", "method": {"name": "r²SCAN", "program": "dft", "known_error": "On compounds other than oxides and halides in our tests, it missed measured formation enthalpies by 0.06 eV per atom and volumes by 1.6% on average. Its competing phases and elements may have used any of our builds. Put on one zero, their energies agreed within 0.13 meV per atom in nine of ten, but about one magnetic run in fifty ended in another state."}, "notes": ["A learned potential took the relaxation's first steps, and DFT finished it. No distortion of lower symmetry was looked for, except any that an order of spins or orbitals brings, so the crystal may be unstable against one.", "The values with spin–orbit coupling rest on a further run, with no atom moved. All the others leave it out.", "The hull is built from a list of measured and predicted phases of these elements, in the same method. Most of those were relaxed by a learned potential and then loosely by DFT, which in a few left the potential's cell as it was.", "In our tests the cohesive energies of 22 transition metals missed by 0.4 eV per atom on average, and a compound carries its elements' errors in proportion.", "The states at the Fermi level are averaged over about 0.1 eV.", "A label such as Rh1 counts that element's sites, in the structure's order.", "Our list of phases has no other structure of this formula, so none was compared."], "structure": {"cell": {"a": 4.644, "c": 10.397}, "sites": [["Sr", "2g", 0, 0.5, 0.248], ["Rh", "1a", 0, 0, 0], ["Rh", "2g", 0, 0.5, 0.6195], ["Pd", "1b", 0.5, 0.5, 0], ["Sb", "1c", 0.5, 0.5, 0.5], ["Sb", "1d", 0, 0, 0.5], ["Sb", "2g", 0, 0.5, 0.8721]], "relaxed_in": "r²SCAN", "before_relaxation": {"source": "a calculated one from the Alexandria database", "space_group": "P-4m2", "cell": {"a": 4.647, "c": 10.585}, "sites": [["Sr", "2g", 0, 0.5, 0.2484], ["Rh", "1a", 0, 0, 0], ["Rh", "2g", 0, 0.5, 0.6228], ["Pd", "1b", 0.5, 0.5, 0], ["Sb", "1c", 0.5, 0.5, 0.5], ["Sb", "1d", 0, 0, 0.5], ["Sb", "2g", 0, 0.5, 0.872]]}}, "values": {"formation_energy_eV_per_atom": -0.794, "energy_above_hull_meV_per_atom": 10, "cohesive_energy_eV_per_atom": 4.21, "band_gap_eV": 0.0, "states_at_fermi_level_per_eV_per_atom": 0.51, "unenhanced_sommerfeld_coefficient_mJ_per_K2_per_mol_of_atoms": 1.2, "density_g_per_cm3": 7.98, "volume_Å3_per_atom": 22.42, "magnetic_order": "none", "formation_energy_with_spin_orbit_eV_per_atom": -0.789, "band_gap_with_spin_orbit_eV": 0.0, "states_at_fermi_level_with_spin_orbit_per_eV_per_atom": 0.51, "dimensions_of_bonding": 3, "is_polar": false, "nearest_neighbours_Å": {"Rh–Sb": 2.63, "Pd–Sb": 2.68, "Sr–Rh": 3.47}, "neighbours": {"Sr": "6 Rh (2 at 3.47 and 4 at 3.56 Å), 2 Pd at 3.47 Å and 8 Sb (4 at 3.50 and 4 at 3.51 Å) [1 more Sb at 3.91 Å]", "Rh1": "4 Sb at 2.68 Å, 4 Pd at 3.28 Å and 4 Sr at 3.47 Å", "Rh2": "5 Sb at 2.63 Å and 4 Sr at 3.56 Å", "Pd": "4 Sb at 2.68 Å, 4 Rh at 3.28 Å and 4 Sr at 3.47 Å", "Sb1 and Sb2": "4 Rh at 2.63 Å, 4 Sb at 3.28 Å and 4 Sr at 3.50 Å", "Sb3": "3 Rh (1 at 2.63 and 2 at 2.68 Å), 2 Pd at 2.68 Å and 4 Sr at 3.51 Å [1 more Sr at 3.91 Å]"}, "lowest_mixture_of_other_formulas": [{"formula": "SrRh2Sb2", "space_group": "P4/nmm", "share_of_atoms": 0.5, "formation_energy_eV_per_atom": -0.785, "structure_is_from": "OQMD"}, {"formula": "SrRhPdSb2", "space_group": "P4/nmm", "share_of_atoms": 0.5, "formation_energy_eV_per_atom": -0.824, "structure_is_from": "OQMD"}], "energy_above_that_mixture_meV_per_atom": 10}, "notes_on_the_results": {"notes": ["The formation energy is relative to fcc Sr (ferromagnetic in r²SCAN, unlike the real metal; the moments lower that metal by about 8 meV per Sr atom), fcc Rh, fcc Pd (ferromagnetic in r²SCAN, unlike the real metal; the moments lower that metal by about 10 meV per Pd atom) and rhombohedral Sb.", "The relaxed crystal is itself among the listed phases, one from Alexandria.", "No lower state came from starting with parallel or opposed spins."]}, "run_times": {"relaxation_and_ground_state": ["The learned potential PET-MAD, first guess at the structure, which DFT may not use (10 atoms): 12 s on 4 vCPUs (AMD EPYC).", "r²SCAN single point, 8 runs: from 12 s (10 atoms, 144 k-points, light settings) to 57 s (20 atoms, 72 k-points, spin-polarised, light settings) on 4 vCPUs (AMD EPYC), summing to 4.0 min.", "r²SCAN single point (20 atoms, 72 k-points, spin-polarised, light settings): 22 s on 16 vCPUs (AMD EPYC).", "r²SCAN relaxation, 2 runs (10 atoms, 5 steps): 15 s (192 k-points) and 15 s (384 k-points) on 16 vCPUs (AMD EPYC).", "r²SCAN single point with band energies (10 atoms, 196 k-points, bands at 121 k-points): 14 s on 16 vCPUs (AMD EPYC).", "r²SCAN single point with density of states (10 atoms, 147 k-points, 1,176-point k-mesh for the density of states): 17 s on 16 vCPUs (AMD EPYC).", "r²SCAN+SOC single point with density of states (10 atoms, 147 k-points, 1,176-point k-mesh for the density of states): 50 s on 16 vCPUs (AMD EPYC).", "Together these used 52 vCPU-minutes."]}}